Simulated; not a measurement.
{"property": "capture of carriers at a defect's level", "host": "β-Si₃N₄", "formula": "Si3N4", "space_group": "P6_3/m", "defect": "C on a site of N next to Ge on a site of Si", "symbol": "C_N–Ge_Si", "level": "(-2/-3)", "lies_on": "site 2 of N's 2 kinds (3 Si at a mean 1.74 Å in the crystal)", "method": "Every value is calculated by DFT, and not measured, in our plane-wave PAW DFT code. Each is under its method's name: the screened hybrid HSE06; DD-r²SCAN, which is r²SCAN with a share of 1/ε∞ = 0.248 of unscreened exact exchange; the middle-range hybrid HISS; or plain r²SCAN, whose gap is too narrow. The cell has 168 sites, on r²SCAN's lattice, with one mean-value k-point and smooth cutoffs centred on 480 eV (HSE06 and HISS) and 510 eV (DD-r²SCAN and r²SCAN). Each charge's start came from a search of many sites, shapes and spins in r²SCAN and HSE06, on an earlier build. HSE06 relaxed those starts. To find two states that a downhill path joins, one charge's structure is then given the other charge and relaxed. Each method relaxed both states at those spins, and followed each along the line through the minima, with closed shells kept unpolarised. Lower electronic states were searched for at both minima's structures, and not at the other points. The points take a looser SCF tolerance than the default, which moved a test's energy by under 0.2 meV. Where the carrier leaves its orbital on the defect, the difference of the two curves is extended as a straight line. Levels have Kumagai and Oba's correction (Phys. Rev. B 89, 195205), and count from that method's own band edges. The ions beyond the cell are added, as a second vibration that a point charge displaces, to the relaxation energies, Huang–Rhys factors, light, barriers and cross-sections. Cross-sections follow Alkauskas, Yan and Van de Walle (Phys. Rev. B 90, 075202), on each method's anharmonic curves. All take HSE06's electron–phonon coupling with the bands within 26 meV of the edge, uncorrected for the cell's charge, and a point charge's Sommerfeld factor at HSE06's harmonic mean mass. That analysis is by our own code. There is no spin–orbit coupling, dispersion term, vibrational entropy or narrowing of the gap by vibrations.", "lab_check": {"result": "This kind missed most of the marks that were set before it was compared with measurements. Only its levels passed. The figures are HSE06's, mostly for Si, Ge and GaN, and no gate oxide or silicon nitride was checked.", "levels": "Passed in HSE06 and DD-r²SCAN, and missed in the other two. 55 of 57 were found, and missed by 0.13 eV on average (10% of the gap), and by up to 0.67. DD-r²SCAN's missed by 0.13, HISS's by 0.18 and r²SCAN's by 0.28. Differences within a host missed by 0.14 eV, which is 90% of their mean size, though those over 0.2 eV had the right sign in 93% of pairs. The only three in oxides (Ga₂O₃ and ZnO) were all about 0.4 eV too shallow (34 to 71% of their depth). HSE06's gaps of GaN and AlN are 8% too narrow, and the other hybrids' 5 to 16% too wide. Oxides' gaps may be further off.", "relaxation_energies": "Missed. 20 were too large by 0.17 eV on average (53% of the measured mean), as an offset and not a factor, and the other hybrids' were larger still. In GaN about 0.07 eV of that comes from how the measured ones are defined. Changes within a host were good to 28%, and those over 0.1 eV had the right sign in 96% of pairs. Ten phonon energies were 37% too low, largely as they leave out the ions beyond the cell.", "light": "Missed. All 16 energies were too low, by 0.45 eV on average (17%; DD-r²SCAN's missed by 12% and HISS's by 11%) and by up to 1.3 in ZnO, though changes over 0.2 eV within a host all had the right sign. Ten widths in GaN were within 11% on average, but their order was unreliable.", "cross_sections": "Missed badly. 30 of 44 got a value. The 16 that release under three times their relaxation energy were off by a median factor of 10, and by up to 10⁵. The other 14 were off by a median factor of about 6,000, and by up to 10¹⁰ or more, nearly all too low, as were all 7 at attractive centres.", "barriers": "Missed. The cross-sections' own had a value for only 11, which missed by 0.02 eV on average, or as much as their size. Of the 16 classical barriers on the curves, 8 were under 0.1 eV, and the rest were 0.12 to 2.3 eV. So a high barrier or a small cross-section here doesn't show that the real capture is slow."}, "known_error": "A random sample, of 69 levels of 25 defects, was repeated in HSE06 in a cell about twice as large, at one k-point. In gaps over 2 eV the levels moved by 0.3% of the gap on average, the relaxation energies by 1.5% of their mean and the barriers by 5% of theirs. In narrower gaps those were 1.3%, 7% and 27%, the last mostly in a few cases. Cross-sections typically moved under twofold, but at worst by over 10⁵ (in Ge). By the later, fuller set of those repeats, about one in nine distances between the minima, and one in seven Huang–Rhys factors, moved by 10% or more. Searching 26 crossings in all coordinates changed their barriers by about 20% of their mean, and lowered 5 by over 0.1 eV. In a small cell, VASP's HSE06 repeated 172 sums of the two relaxation energies to 0.3% of their mean in the wider gaps, and to 0.5% in the narrower. In one more it ended in another electronic state, and was 55% higher. A barrier that rests on an extended curve is rough. Searching 61 defects again, with three times the random moves, found a lower state at 7 of their 183 stable charges (4%).", "definitions": "Q is the mass-weighted distance along the straight line from the higher charge's minimum (x = 0) to the lower's (x = 1). A charge's relaxation energy is its energy at the other's structure above its own minimum. Its phonon energy is from the cell's curvature along Q about that minimum, and its Huang–Rhys factor counts the phonons in its relaxation. A barrier on the curves is the least classical energy at which the two states meet, with the carrier at its band's edge. Tunnelling or a crossing off the line can make a real activation energy far lower, and a repulsive centre's field adds to it. Marcus's is (released − λ)²/4λ, for the mean relaxation energy λ, where the two are within twofold. A capture is inverted if it releases more than the final charge's relaxation energy. Light's energies are vertical ones, between the level and that band's edge. They're given where they lie in the gap and both charges keep the carrier on the defect, and don't show that it glows. A width is at half height, for a Gaussian. It takes one vibration along the line for all those in the cell, and so is narrower than they would give wherever soft and stiff ones both take part. A cross-section is for direct capture by many phonons alone, into one final structure, and is the coefficient over √(3kT/m), with the density-of-states mass. It leaves out capture through excited or hydrogen-like states, other vibrations, Auger capture and light, so a real one can be far larger. The carrier is taken to be in its band, though many oxides trap holes by themselves. A host's atom between the sites, with an empty site beside it, has sometimes just swung aside by about 1 Å, with its bonds whole. A small v is a vacancy.", "notes_with_values_in_HSE06_unless_they_name_another_method": ["Some of these results are doubtful; see the notes after them."], "band_gap_eV": {"HSE06": 5.77, "DD-r²SCAN": 6.95, "HISS": 6.62, "r²SCAN": 4.99}, "level_above_valence_band_eV": {"HSE06": 5.66, "DD-r²SCAN": 6.42, "HISS": 6.41, "r²SCAN": 5.1}, "distance_between_the_minima_u½Å": {"HSE06": 2.68, "DD-r²SCAN": 2.67, "HISS": 2.68, "r²SCAN": 2.71}, "longest_move_of_an_atom_Å": {"HSE06": 0.29, "DD-r²SCAN": 0.29, "HISS": 0.29, "r²SCAN": 0.29}, "part_of_each_relaxation_energy_from_ions_beyond_the_cell_eV": 0.21, "states": [{"charge": -2, "net_spin_μB": 1, "structure_in_HSE06": "One C lies on a 3-fold site of N, with 2 Si at 1.73 Å and 1 Ge at 1.81 Å. One Ge lies on a 4-fold site of Si, with 1 C at 1.81 Å and 3 N at 1.84 to 1.86 Å. Those two atoms are 1.81 Å apart.", "relaxation_energy_eV": {"HSE06": 2.0, "DD-r²SCAN": 2.1, "HISS": 2.17, "r²SCAN": 1.98}, "phonon_energy_meV": {"HSE06": 44, "DD-r²SCAN": 46, "HISS": 47, "r²SCAN": 43}, "Huang_Rhys_factor": {"HSE06": 43.0, "DD-r²SCAN": 43.0, "HISS": 43.0, "r²SCAN": 43.0}}, {"charge": -3, "net_spin_μB": 0, "structure_in_HSE06": "One C lies on a 3-fold site of N, with 2 Si at 1.73 Å and 1 Ge at 1.82 Å. One Ge lies on a 4-fold site of Si, with 1 C at 1.82 Å and 3 N at 1.83 to 1.87 Å. Those two atoms are 1.82 Å apart. Of the host's other atoms, these have drawn together: Si–Si from 3.05 to 2.54 Å, Si–Si from 2.91 to 2.42 Å and Si–Si from 3.05 to 2.51 Å.", "relaxation_energy_eV": {"HSE06": 1.49, "DD-r²SCAN": 1.63, "HISS": 1.64, "r²SCAN": 1.36}, "phonon_energy_meV": {"HSE06": 53, "DD-r²SCAN": 54, "HISS": 54, "r²SCAN": 52}, "Huang_Rhys_factor": {"HSE06": 26.0, "DD-r²SCAN": 28.0, "HISS": 28.0, "r²SCAN": 24.0}}], "electron_capture": {"reaction": "C_N–Ge_Si(-2) + e⁻ → C_N–Ge_Si(-3)", "centre": "repulsive", "energy_released_eV": {"HSE06": 0.11, "DD-r²SCAN": 0.53, "HISS": 0.22, "r²SCAN": -0.11}, "Marcus's_barrier_eV": {"HSE06": 0.38, "DD-r²SCAN": 0.24, "HISS": 0.37, "r²SCAN": 0.47}, "absorbed_light_that_frees_the_carrier_eV": {"HSE06": 2.11, "DD-r²SCAN": 2.64, "HISS": 2.39, "r²SCAN": 1.88}, "doubts_on_the_cross_section": "A point charge overstates the repulsion of so heavy or weakly screened a carrier.", "direct_multiphonon_cross_section_at_300_K_cm²": {"HSE06": "under 1e-24", "DD-r²SCAN": 9e-24, "HISS": "under 1e-24", "r²SCAN": "under 1e-24"}, "in_HSE06": {"coupling_eV_per_u½Å": 0.036, "coupling_taken_at": "C_N–Ge_Si(-3)", "Sommerfeld_factor_at_300_K": 1.1e-05}}, "hole_capture": {"reaction": "C_N–Ge_Si(-3) + h⁺ → C_N–Ge_Si(-2)", "centre": "attractive", "energy_released_eV": {"HSE06": 5.66, "DD-r²SCAN": 6.42, "HISS": 6.41, "r²SCAN": 5.1}, "barrier_rests_on_an_extended_curve_in": "HSE06, DD-r²SCAN, HISS and r²SCAN", "barrier_on_the_curves_eV": {"DD-r²SCAN": "over 2.5", "HISS": "over 2.5"}, "Marcus's_barrier_eV": {"HSE06": 2.19, "DD-r²SCAN": "over 2.5", "HISS": "over 2.5", "r²SCAN": 1.75}, "emitted_light_eV": {"HSE06": 3.66, "DD-r²SCAN": 4.31, "HISS": 4.24, "r²SCAN": 3.11}, "its_width_at_0_K_eV": {"HSE06": 0.78, "DD-r²SCAN": 0.81, "HISS": 0.82, "r²SCAN": 0.78}, "doubts_on_the_cross_section": "An attractive centre often captures much faster through its hydrogen-like states.", "direct_multiphonon_cross_section_at_300_K_cm²": {"HSE06": "under 1e-24", "DD-r²SCAN": "under 1e-24", "HISS": "under 1e-24", "r²SCAN": 2.4e-24}, "in_HSE06": {"coupling_eV_per_u½Å": 0.082, "coupling_taken_at": "C_N–Ge_Si(-3)", "Sommerfeld_factor_at_300_K": 62.0}}, "agreement_between_methods": {"the_level_lies": {"in the gap's upper half": "HSE06, DD-r²SCAN and HISS", "outside the gap": "r²SCAN"}, "the_lower_barrier_on_the_curves_is": {"the electron's": "HSE06, DD-r²SCAN, HISS and r²SCAN"}, "the_electron's_capture_is": {"not inverted": "HSE06, DD-r²SCAN, HISS and r²SCAN"}, "the_hole's_capture_is": {"inverted": "HSE06, DD-r²SCAN, HISS and r²SCAN"}, "range_of_λ_among_the_hybrids_as_percent_of_its_mean": 9}, "atoms_in_HSE06": {"orbital_that_takes_the_carrier": "By Löwdin's projections at x = 0.5 and one k-point, which can make like atoms differ, it has 20% on Si4 (mostly p), 19% on Si3 (mostly p), 10% on Si6 (mostly p), 8% on N4 (mostly p), 8% on N5 (mostly s) and 8% on N7 (mostly s), and 16% on the half of the atoms that is furthest from the defect.", "columns": "atom | place at x = 0, in Å from the defect's middle | move to x = 1, in Å | moments at x = 0 and 1, in μB | Bader charges likewise", "nearest_atoms": ["C1 | 0.42 -0.26 0.76 | 0.00 0.00 -0.01 | 0.00 0.00 | -2.51 -2.52", "Ge1 | -0.42 0.26 -0.76 | 0.00 0.02 -0.01 | 0.00 0.00 | 2.08 2.08", "Si1 | 2.01 -0.95 0.71 | 0.00 0.00 0.00 | 0.00 0.00 | 3.13 3.13", "Si2 | -0.44 0.24 2.17 | 0.01 0.01 -0.01 | 0.00 0.00 | 3.13 3.13", "N1 | -0.69 2.08 -0.84 | -0.01 0.01 0.00 | 0.00 0.00 | -2.16 -2.13", "N2 | 0.42 -0.30 -2.30 | -0.01 -0.01 -0.01 | 0.00 0.00 | -2.19 -2.19", "N3 | -2.14 -0.47 -0.80 | 0.00 0.00 -0.01 | 0.00 0.00 | -2.20 -2.20", "Si3 | -0.66 3.00 -2.38 | 0.09 0.06 -0.05 | 0.21 0.00 | 2.95 2.81", "N5 | 0.80 3.94 -2.17 | 0.05 -0.01 0.17 | 0.06 0.00 | -2.43 -2.44", "Si4 | -0.65 2.98 -4.94 | 0.09 0.08 0.09 | 0.21 0.00 | 2.95 2.54", "Si5 | 1.57 4.43 -6.58 | 0.04 0.02 -0.10 | 0.02 0.00 | 3.18 3.19", "Si6 | 1.52 4.42 -3.65 | -0.27 -0.11 0.00 | 0.04 0.00 | 3.19 2.81", "N6 | 3.13 3.73 -3.65 | -0.10 -0.03 0.00 | 0.00 0.00 | -2.39 -2.36", "N7 | 0.80 3.92 -5.14 | 0.06 -0.02 -0.17 | 0.06 0.00 | -2.43 -2.44", "N8 | -0.63 1.99 -6.50 | 0.00 0.00 -0.01 | 0.00 0.00 | -2.38 -2.36", "N9 | 1.75 6.15 -3.65 | -0.08 -0.07 0.00 | 0.00 0.00 | -2.40 -2.39"]}, "curves_in_HSE06": {"columns": "x | Q in u½Å | the cell's energy in eV above its own minimum, of C_N–Ge_Si(-2) | of C_N–Ge_Si(-3). Brackets mark a point that the curve leaves out, as one charge's electrons are changing their state there or before it, and a dash one that wasn't obtained.", "points": ["-1.27 | -3.40 | 2.563 | –", "-0.92 | -2.46 | 1.389 | –", "-0.60 | -1.62 | 0.603 | (2.032)", "-0.29 | -0.78 | 0.140 | (1.630)", "0.00 | 0.00 | 0.000 | 1.284", "0.25 | 0.67 | 0.102 | 0.897", "0.50 | 1.34 | 0.415 | 0.472", "0.75 | 2.01 | 0.966 | 0.135", "1.00 | 2.68 | 1.792 | 0.000", "1.26 | 3.39 | 2.997 | 0.183", "1.47 | 3.94 | (4.117) | 0.623", "1.68 | 4.52 | – | 1.421", "1.90 | 5.11 | – | 2.622"]}, "host_crystal": {"primitive_cell_Å": ["0.0000 0.0000 -2.9061", "3.8027 -6.5865 0.0000", "-7.6055 0.0000 0.0000"], "supercell_matrix": [[0, 2, 1], [0, 1, -1], [-4, -1, 0]], "nearest_image_Å": 13.2, "means_over_directions_in_r²SCAN": {"optical_permittivity": 4.02, "static_permittivity": 7.75, "mean_longitudinal_optical_phonon_meV": 130}, "masses_of_one_band_and_valley_in_HSE06": {"electron": {"density_of_states": 0.71, "harmonic_mean": 0.47}, "hole": {"density_of_states": 1.0, "harmonic_mean": 0.96}}}, "notes_on_the_results": {"notes_with_values_in_HSE06_unless_they_name_another_method": ["C_N–Ge_Si(-2) is never the lowest charge (a negative U), by at least 0.89 eV: -1 and -3 are equal at 5.35 eV from the valence band's edge.", "This C_N–Ge_Si(-3) lies 1.19 eV above the lowest that was found at that charge, and so is metastable. The level between the two charges' lowest states is at 4.46 eV from the valence band's edge.", "At the other charge's structure C_N–Ge_Si(-3) has a lower electronic state than the one whose values are given: by 0.06 eV in HSE06 (net spin 0 μB), 0.08 eV in DD-r²SCAN (net spin 0 μB), 0.09 eV in HISS (net spin 0 μB) and 0.09 eV in r²SCAN (net spin 0 μB).", "In the search for starts this pair at -2 and -3 lay above its separated parts at every Fermi level, so there it isn't bound, and would last only while they can't move.", "In r²SCAN the level lies outside the gap, so one of the two charges would give up its carrier to a band."]}, "run_times": ["HSE06 relaxation and search for lower electronic states in our DFT code, 4 runs (168 atoms): 18 to 30 s each on one H100.", "HSE06 in our DFT code: both charges' relaxations, the points of both curves, and the searches for lower electronic states (168 atoms): 162 s on one H100.", "HSE06 relaxation of the perfect supercell, and band edges in the primitive cell, in our DFT code (168 atoms): 27 s on one H200.", "HSE06 electron–phonon couplings with the band edges in our DFT code (168 atoms): 61 s on one H100.", "DD-r²SCAN in our DFT code: both charges' relaxations, the points of both curves, and the searches for lower electronic states (168 atoms): 255 s on one H100.", "DD-r²SCAN relaxation of the perfect supercell, and band edges in the primitive cell, in our DFT code (168 atoms): 17 s on one H200.", "HISS in our DFT code: both charges' relaxations, the points of both curves, and the searches for lower electronic states (168 atoms): 240 s on one H100.", "HISS relaxation of the perfect supercell, and band edges in the primitive cell, in our DFT code (168 atoms): 37 s on one H200.", "r²SCAN in our DFT code: both charges' relaxations, the points of both curves, and the searches for lower electronic states (168 atoms): 679 s on 32 vCPUs (AMD EPYC 9755).", "r²SCAN relaxation of the perfect supercell, and band edges in the primitive cell, in our DFT code (168 atoms): 12 s on 32 vCPUs (AMD EPYC)."]}